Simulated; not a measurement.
{"material": "amorphous As₃₄Ge₂₉S₃₇", "nominal_atomic_percent": {"As": 34.0, "Ge": 29.0, "S": 37.0}, "how_its_cells_were_made": "A learned potential (a NEP) cooled 6 melts of about 100 atoms (starting temperature 1200 K) at 0.7 K/ps, under 0.3 GPa, and another, PET-MAD, annealed them. VASP, in r²SCAN+rVV10 without spin, then relaxed each glass's atoms and volume at 0 K. The melts were cooled under a load, which was chosen to bring six trial glasses near their measured densities. So fast a quench leaves more disorder than a real glass has, and the composition may really crystallise or unmix.", "cell": "Number 3 of 6. One cell's values scatter about the glass's.", "atoms_in_the_cell": {"As": 34, "Ge": 29, "S": 37}, "structure": {"method": "A learned potential's quench, last relaxed in r²SCAN+rVV10 by our DFT code.", "cubic_cell_side_angstrom": 13.653, "positions_angstrom": {"As": [[8.48, 5.38, 10.77], [7.03, 2.15, 8.91], [10.22, 12.82, 11.05], [4.44, 1.66, 1.34], [1.36, 2.34, 2.72], [7.46, 7.63, 10.61], [12.31, 9.13, 7.85], [1.17, 4.39, 9.43], [5.01, 4.95, 8.99], [3.03, 9.18, 11.85], [4.72, 2.62, 8.15], [11.62, 8.18, 11.75], [7.03, 5.07, 12.75], [11.16, 11.79, 8.99], [3.48, 3.65, 2.57], [4.16, 10.13, 8.99], [6.03, 11.81, 9.47], [3.32, 1.72, 9.93], [12.01, 12.08, 12.66], [4.71, 2.31, 11.82], [1.59, 8.38, 4.07], [4.23, 2.7, 4.8], [9.96, 9.71, 8.28], [12.82, 4.35, 8.0], [6.88, 7.5, 13.07], [2.0, 7.77, 7.77], [3.8, 10.58, 6.57], [1.77, 6.75, 2.24], [11.9, 7.31, 6.25], [1.3, 6.78, 9.92], [13.05, 10.24, 11.39], [13.34, 9.42, 2.89], [13.49, 7.85, 1.03], [7.42, 4.65, 8.66]], "Ge": [[6.74, 13.28, 5.99], [4.34, 7.59, 13.15], [9.7, 2.48, 5.49], [10.96, 11.74, 2.73], [0.24, 2.9, 0.66], [5.99, 9.72, 5.94], [0.03, 3.6, 11.49], [13.2, 13.6, 7.0], [4.02, 13.0, 10.31], [2.23, 13.15, 5.67], [11.73, 0.92, 2.82], [4.23, 6.76, 7.26], [0.64, 6.93, 5.82], [7.1, 3.71, 2.79], [12.09, 2.23, 9.08], [8.78, 10.96, 11.77], [10.99, 10.35, 0.61], [11.39, 8.61, 4.2], [10.22, 5.34, 3.79], [10.59, 13.19, 6.88], [12.57, 7.43, 9.64], [6.52, 6.5, 4.62], [4.59, 0.57, 3.52], [9.57, 8.96, 10.61], [0.94, 9.49, 13.21], [4.16, 9.91, 2.85], [4.97, 4.69, 11.54], [13.55, 3.84, 4.01], [3.66, 11.02, 13.34]], "S": [[3.32, 5.62, 12.68], [1.25, 4.75, 5.52], [6.8, 1.78, 11.12], [4.24, 12.81, 6.78], [6.2, 5.66, 2.39], [7.54, 11.17, 6.51], [8.73, 10.69, 0.31], [2.47, 11.57, 9.59], [6.33, 12.88, 3.77], [9.33, 3.68, 2.55], [6.48, 3.13, 4.88], [3.88, 13.09, 12.55], [11.41, 5.54, 9.28], [2.76, 12.89, 3.55], [6.09, 8.07, 7.52], [1.75, 11.13, 0.89], [5.38, 10.68, 1.03], [6.5, 10.91, 11.46], [12.35, 5.43, 3.04], [1.26, 1.38, 6.22], [6.64, 2.19, 1.23], [9.72, 0.04, 2.9], [13.48, 0.51, 9.22], [3.81, 7.7, 1.74], [9.66, 7.41, 3.23], [6.26, 8.87, 3.88], [0.74, 11.73, 6.45], [12.99, 12.8, 3.06], [4.22, 6.1, 5.18], [11.82, 2.09, 0.95], [11.63, 2.71, 11.19], [13.42, 4.89, 13.32], [10.41, 10.57, 4.64], [12.04, 2.23, 4.73], [9.91, 4.78, 5.9], [10.22, 1.67, 7.9], [1.25, 1.99, 12.53]]}}, "density": {"method": "The volume that VASP's r²SCAN+rVV10 gave after the learned potential's quench.", "known_error": "It was about 4% under the measured density in 32 chalcogenide glasses and films.", "g_per_cm3": 3.81}, "thermal_conductivity": {"method": "Calculated by the harmonic theory of Allen and Feldman, in r²SCAN+rVV10 without spin, by our plane-wave PAW DFT code. That relaxed the cell's atoms again at its volume, to 0.003 eV/Å, and found its force constants by perturbation theory, at 300 eV and Γ. They were interpolated to 4×4×4 wavevectors, with the long-ranged forces of the Born charges. A mode's diffusivity sums its couplings to the others by the heat flux, and we gave that sum's delta function a Gaussian's standard deviation of 0.59 meV, which is four spacings of the lower half of the modes. The modes have Bose–Einstein statistics, and the structure is frozen at every temperature. Anharmonicity, the long free paths of sound waves, any electrons' heat and a film's interfaces are left out.", "known_error": "It usually reads low, and it failed its check on changes. For about 35 chalcogenide glasses and films at room temperature, it gave a median of about 0.75 of the measured value, and 0.6 to 1.15 for eight in ten. Most bulk selenides read about 0.7, as did Ge₂Sb₂Te₅, the best-measured film, while one laboratory's films and two Te-rich glasses mostly read high. It followed the changes among bulk Ge–Ga–Se glasses, but among like tellurides it did worse than assuming none. Other temperatures are unchecked, and many such glasses soften or crystallise below 600 K.", "at_300_k_w_per_m_k": 0.199, "along_x_y_and_z_at_300_k_w_per_m_k": [0.176, 0.207, 0.213], "by_temperature_w_per_m_k": {"100 K": 0.168, "150 K": 0.184, "200 K": 0.192, "250 K": 0.196, "300 K": 0.199, "400 K": 0.201, "500 K": 0.202, "600 K": 0.203}}, "dielectric_response": {"method": "Perturbation theory in r²SCAN+rVV10 by our DFT code, on one shifted k-point, with the ions' part from the harmonic modes at Γ. One soft mode can dominate that part in a cell.", "known_error": "These weren't checked against measurements, and defect levels in a quenched cell's gap can inflate them. In 99 chalcogenide cells the electronic constant was a median 6% above that of a method in VASP, and the static one 9%.", "electronic_dielectric_constant": 8.28, "static_dielectric_constant": 11.4, "mean_born_charges_e": {"As": 0.01, "Ge": 2.22, "S": -1.75}}, "run_times": ["r²SCAN+rVV10 relaxation, perturbation theory with a field and Allen–Feldman sums in our DFT code (100 atoms): 665 s on 16 vCPUs (AMD EPYC)."]}